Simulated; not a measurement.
{"formula": "Ca2AgAu3Zn4", "space_group": "P-4m2", "property": "electric field gradients and quadrupole couplings", "method": {"name": "r²SCAN", "program": "dft", "known_error": "In our tests on 74 crystals, 83 quadrupole couplings of various elements lay typically 10% from the measured ones, and within 25% four times in five, though small ones can be far off."}, "notes": ["Spin–orbit coupling is left out, which can move the gradients at and beside Au. In our tests it moved some heavy elements' by next to nothing, and Bi's in Bi₂Se₃ by over half."], "caution": "Some of these results are doubtful; see the notes after them.", "structure": {"cell": {"a": 4.179, "c": 11.372}, "sites": [["Ca", "2g", 0, 0.5, 0.2539], ["Ag", "1a", 0, 0, 0], ["Au", "1b", 0.5, 0.5, 0], ["Au", "2g", 0, 0.5, 0.6404], ["Zn", "1c", 0.5, 0.5, 0.5], ["Zn", "1d", 0, 0, 0.5], ["Zn", "2g", 0, 0.5, 0.8626]], "relaxed_in": "r²SCAN", "starting_structure": "a calculated one from the Alexandria database"}, "values": {"sites": null}, "ground_state": {"method": "r²SCAN", "program": "dft", "energy_above_hull_meV_per_atom": 26, "magnetic_order": "none"}, "notes_on_the_results": {"notes": ["The gradients are for atoms at rest. Vzz is the tensor's principal value of largest size, in 10²¹ V/m², and η its asymmetry. C_Q is the size of eQVzz/h, for ¹⁹⁷Au, which has spin 3/2 and Q = +547 mb (Stone, IAEA, INDC(NDS)-0833, 2021). A site's number counts its element's sites in the structure's order. None is given as a value, since a gradient at Au didn't settle.", "The gradient at Au1 didn't settle, since its Vzz of about +0.10 changes by 0.23 on a coarser mesh of k-points.", "At Au2, Vzz = −14.4 along c (towards a neighbouring Zn) and η = 0.05, so ¹⁹⁷Au has C_Q = 190 MHz and its NQR line at 95.1 MHz.", "By Löwdin's projections, Au2's d orbitals hold 9.75 electrons, and dxy + dx²−y² − (dxz + dyz)/2 − dz² is +0.01, with z along the axis of Vzz. These counts move charge from anions to cations, so they compare only between sites with like neighbours, and to about 0.03 electron. A positive imbalance makes Vzz more positive, but uneven p orbitals, which aren't counted, often outweigh it.", "Vzz at other sites: Ca +1.56, Ag +3.77, Zn1 −1.49, Zn2 −1.26, Zn3 −4.74.", "At another element's site that isn't called unsure, a coarser mesh of k-points may change the gradient by up to a quarter, or by 0.04 × 10²¹ V/m² where it is small."]}, "run_times": {"this_property": ["r²SCAN single point with electric field gradients, 2 runs (10 atoms, 800 eV cutoff): 50 s (968 k-points) and 95 s (1,960 k-points) on 16 vCPUs (AMD EPYC).", "r²SCAN single point (10 atoms, 432 k-points): 49 s on 4 vCPUs (AMD EPYC).", "Together these used 42 vCPU-minutes."]}}